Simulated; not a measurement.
{"title": "COF₂ replacing NH₂ on (*N)₂(*NH)Si(NH₂), on β-Si₃N₄(0001) with 6.0 NH₂ and 6.0 NH per nm²", "sort": "exchange of an end group", "process": "chemical etching, by neutral molecules or atoms in a vacuum, with no ions, light or solvent", "equation": "(*N)₂(*NH)Si(NH₂) + COF₂(g) → (*N)₂(*NH)SiF + NH₂(COF)(g)", "notation": "A star marks an atom that is bound to the rest of the solid, a dot a dangling bond, and (g) one molecule or atom in the gas.", "surface": "β-Si₃N₄(0001) with 6.0 NH₂ and 6.0 NH per nm².", "molecules": ["COF₂, carbonyl fluoride"], "series": [{"series": "A molecule breaks one of a surface atom's bonds (the proton's relay: none; the surface: β-Si₃N₄(0001) with 6.0 NH₂ and 6.0 NH per nm²; the site: 1; the bond: to NH₂; the atom's end groups: (NH₂); the atom's bonds to the solid: 3)", "what_changes": "the etchant", "here": "COF₂"}], "method": {"slab": "The slab was cut from the bulk crystal, with five atomic planes. Its lowest layers are held at the bulk's places, and their cut bonds are capped with H. Its top was annealed with the learned potential PET-MAD-S 1.6, and r²SCAN+rVV10 then chose among several forms. For this record DFT relaxed all but the 60 held atoms of the slab's 159 (Si₄₅N₆₉H₄₅), in a periodic cell of 13.16 by 13.16 Å at 120° (1.50 nm²) that is 25 Å high.", "dft": "Plane-wave PAW DFT, with a cutoff of 570 eV (around which the plane waves fade out), the Γ point alone, Gaussian smearing of 0.01 eV and a dipole correction. Each gas is one molecule in a box, at the same cutoff. Structures were converged on r²SCAN+rVV10's own forces, to 0.03 eV/Å unless a doubt says otherwise, by our optimiser, in which a learned potential only chooses the next point. Each energy is then a single point with a search for lower electronic states, magnetic ones included. The values in HSE06-D3(BJ), rev-vdW-DF2, RPBE and ωB97M-V are such single points on r²SCAN+rVV10's structures, and not those methods' own minima or saddles. RPBE has no dispersion term, so can put a state that dispersion binds, as it does a large adsorbed molecule, far too high.", "search": "Paths were searched with the potential PET-MAD (PET-MAD-S 1.6, learned from r²SCAN without spin), with D3(BJ) added. From 1 choice of reacting atoms it relaxed 179 poses with the bonds half made, tried to climb from 26 of them to saddles, and drove the bonds from 16 other starts, and found 37 paths, repeats included. 3 of the lowest paths were then tried in DFT. The record gives one that runs downhill from the gas if there is one, and otherwise the lowest, preferring those without side reactions. Each saddle has a negative curvature in DFT, and was followed down on both sides. A lower path, or another reaction altogether, may exist. Any barrier between the gas and the path's start wasn't searched for in DFT. Beside those counts, a second search from 40 new starts, with another learned potential, offered DFT one further path. The lowest product was also sought by a second search, from new starts.", "clusters": "A value “on a cluster” is the slab's in ωB97M-V, plus the named method's less ωB97M-V's on CH8F2N4OSi, which is cut from each structure around the reacting atoms, with H on its 5 cut bonds. A gas is its own cluster. Those runs are the DFT code's, all-electron and scalar-relativistic, with the functionals in x2c-TZVPPall with added diffuse functions, and with no counterpoise correction. CCSD(T) is on restricted Hartree–Fock orbitals, with a frozen core and frozen natural orbitals, in x2c-TZVPPall, and MP2 adds the step to x2c-QZVPPall with diffuse functions, without extrapolating. Whatever the cluster leaves out, such as most of a molecule's binding by dispersion, stays the hybrid's. As a test of the cut, the change from r²SCAN+rVV10 to ωB97M-V in the barrier differs by 0.07 eV between cluster and slab, or 11% of that value.", "zero_point_terms": "They are harmonic, from the vibrations of 12 atoms at and around the reacting bonds, with all the others held.", "warnings": "The optimiser's points go through the program's interface for dynamics, which can warn of a trajectory's energy whenever the search jumps to an unrelated structure. A real change of electronic state at a given structure shows against its single point, and is then listed as a doubt."}, "known_errors": ["Where 17 saddles from the same search were set against experiments, mostly for small molecules on silicon and metals, r²SCAN+rVV10's energy from the gas was off by 0.38 eV on average (70% of their mean size), and too low in 16. Against seven measured activation energies of eliminations from silanes, halodisilanes and germanes in the gas, r²SCAN+rVV10 with zero-point terms was off by 0.18 eV on average (8%), and missed our mark on the changes between like reactions (0.28 eV off, or about 100% of their mean size). On those molecules ωB97M-V (7%) and CCSD(T) (5%) met our marks. The highest step of one atom's removal didn't predict the measured activation energies of eight whole etches of Si and SiO₂, and missed our mark. Three of those, all by halogens or their atoms, had a stage for which no path to a stable product was found, and the other five were off by 0.8 eV on average (about 80%).", "In a random 44 steps with a whole barrier, a harder search from another seed moved that by a mean 0.04 eV (3%), and lowered no highest saddle by over 0.05 eV, but in two it found only a barrier 0.3 or 0.5 eV (5 or 48%) higher. Of eight with a partial or stray path, it lowered one by 1.05 eV (75% of those barriers' mean). Of 11 with no barrier, it gave a saddle in one. ", "Energies are electronic ones, extrapolated to no smearing, with no zero-point, thermal or entropy terms and no spin–orbit coupling. They hold for this slab and coverage, and the slab's size wasn't varied for this case."], "doubts": ["The crystal's own narrow channels run straight through the slab, to its held back.", "Some of these results are doubtful; see the notes after them."], "reacting_bonds": {"mechanism_searched": "The reacting Si atom gains F, and the N atom from which it parts gains COF.", "site_and_mechanism": "directly", "bonds_to_form": ["Si85–F162", "N133–C160"], "bonds_to_break": ["F162–C160", "Si85–N133"]}, "outcome": "Two saddles were found on the path. The step's largest rise is from the path's end to the products apart.", "values": [{"quantity": "barrier", "definition": "The energy of saddle 1 less that of the path's start. It's the path's largest rise from a minimum to a later saddle.", "eV": {"r²SCAN+rVV10": 0.64, "CCSD(T) on a cluster": 0.73, "HSE06-D3(BJ)": 0.67, "rev-vdW-DF2": 0.58, "RPBE": 0.73, "ωB97M-V": 0.71}, "agreement": "The slab's 4 methods with dispersion span 0.13 eV, or 20% of r²SCAN+rVV10's value.", "zero_point_term_to_add_eV": {"r²SCAN+rVV10": -0.04}}, {"quantity": "saddle's energy from the gas", "definition": "The energy of saddle 1 less that of the reactants apart. It's negative where the saddle lies below the gas's level.", "eV": {"r²SCAN+rVV10": 0.01, "CCSD(T) on a cluster": 0.27, "HSE06-D3(BJ)": 0.15, "rev-vdW-DF2": 0.03, "RPBE": 0.83, "ωB97M-V": 0.18}, "agreement": "The slab's 4 methods with dispersion agree on the sign, and span 0.17 eV.", "zero_point_term_to_add_eV": {"r²SCAN+rVV10": 0.04}}, {"quantity": "reverse barrier", "definition": "The energy of saddle 1 less that of the path's end. It's the largest such rise on the way back from the path's end.", "eV": {"r²SCAN+rVV10": 2.4, "CCSD(T) on a cluster": 2.58, "HSE06-D3(BJ)": 2.41, "rev-vdW-DF2": 2.28, "RPBE": 2.68, "ωB97M-V": 2.48}, "agreement": "The slab's 4 methods with dispersion span 0.20 eV, or 8% of r²SCAN+rVV10's value.", "zero_point_term_to_add_eV": {"r²SCAN+rVV10": -0.02}}, {"quantity": "largest rise", "definition": "Each method's own largest rise from one state to a later one, between the reactants and the products, among the states that it calculated. In r²SCAN+rVV10 it's from the path's end to the products apart.", "eV": {"r²SCAN+rVV10": 0.73, "CCSD(T) on a cluster": 0.73, "HSE06-D3(BJ)": 0.71, "rev-vdW-DF2": 0.64, "RPBE": 0.83, "ωB97M-V": 0.71}, "agreement": "The slab's 4 methods with dispersion span 0.09 eV, or 12% of r²SCAN+rVV10's value.", "zero_point_term_to_add_eV": {"r²SCAN+rVV10": -0.05}}, {"quantity": "adsorption energy, as an adduct", "definition": "The energy of the path's start less that of the reactants apart. It's negative where the gas binds, and includes the adduct's new bond (N133–C160 at 1.59 Å). Only places near the reacting sites were searched.", "eV": {"r²SCAN+rVV10": -0.63, "CCSD(T) on a cluster": -0.46, "HSE06-D3(BJ)": -0.51, "rev-vdW-DF2": -0.54, "RPBE": 0.11, "ωB97M-V": -0.52}, "agreement": "The slab's 4 methods with dispersion agree on the sign, and span 0.12 eV, or 19% of r²SCAN+rVV10's value. RPBE, without dispersion, has the opposite sign to r²SCAN+rVV10.", "zero_point_term_to_add_eV": {"r²SCAN+rVV10": 0.08}}, {"quantity": "adsorption energy with no adduct", "definition": "The energy of the adsorbed complex less that of the reactants apart. That is the lowest state found in which the gas has formed no such bond. This case's series take this value.", "eV": {"r²SCAN+rVV10": -0.31}}, {"quantity": "reaction energy", "definition": "The energy of the products apart less that of the reactants apart. It's negative where the step releases energy. The surface after was relaxed from this path's end, and may not be in its lowest form.", "eV": {"r²SCAN+rVV10": -1.66, "CCSD(T) on a cluster": -1.61, "HSE06-D3(BJ)": -1.56, "rev-vdW-DF2": -1.61, "RPBE": -1.73, "ωB97M-V": -1.6}, "agreement": "The slab's 4 methods with dispersion agree on the sign, and span 0.10 eV, or 6% of r²SCAN+rVV10's value. RPBE, without dispersion, has the same sign as r²SCAN+rVV10.", "zero_point_term_to_add_eV": {"r²SCAN+rVV10": 0.01}}, {"quantity": "reaction energy before anything leaves", "definition": "The energy of the path's end less that of the reactants apart.", "eV": {"r²SCAN+rVV10": -2.39, "CCSD(T) on a cluster": -2.31, "HSE06-D3(BJ)": -2.26, "rev-vdW-DF2": -2.24, "RPBE": -1.85, "ωB97M-V": -2.3}, "agreement": "The slab's 4 methods with dispersion agree on the sign, and span 0.15 eV, or 6% of r²SCAN+rVV10's value. RPBE, without dispersion, has the same sign as r²SCAN+rVV10.", "zero_point_term_to_add_eV": {"r²SCAN+rVV10": 0.06}}, {"quantity": "desorption energy of what leaves", "definition": "The energy of the products apart less that of the path's end. It includes the surface's relaxation afterwards, and no barrier to it was searched for.", "eV": {"r²SCAN+rVV10": 0.73, "CCSD(T) on a cluster": 0.7, "HSE06-D3(BJ)": 0.71, "rev-vdW-DF2": 0.64, "RPBE": 0.12, "ωB97M-V": 0.7}, "agreement": "The slab's 4 methods with dispersion agree on the sign, and span 0.09 eV, or 12% of r²SCAN+rVV10's value. RPBE, without dispersion, has the same sign as r²SCAN+rVV10.", "zero_point_term_to_add_eV": {"r²SCAN+rVV10": -0.05}}], "rate_constants": {"about": "log₁₀ of rates in s⁻¹ over one saddle at one site, by harmonic transition-state theory. Each takes its method's energies, and r²SCAN+rVV10's quantum vibrations of the atoms that the zero-point terms cover, with those under 50 cm⁻¹ raised to that. The spread is that of the methods with dispersion. It isn't the whole error, since tunnelling, other paths, anharmonic motion and the other atoms' entropy are left out. None is given where a barrier is too low for the theory, or from a molecule that the method binds by under 3kT. They haven't been checked against measurements, and aren't rates of growth or etching.", "tables": [{"of": "From the gas over saddle 1. It's for a free site and an ideal gas at 1 Torr, and holds while adsorbed molecules mostly desorb again. None is given where they would mostly fill the site.", "rates": [{"celsius": 25, "log10_per_second": {"r²SCAN+rVV10": -0.9, "CCSD(T) on a cluster": -5.2, "HSE06-D3(BJ)": -3.3, "rev-vdW-DF2": -1.2, "RPBE": -14.8, "ωB97M-V": -3.8}, "spread_in_decades": 4.3}, {"celsius": 250, "log10_per_second": {"r²SCAN+rVV10": -0.4, "CCSD(T) on a cluster": -2.9, "HSE06-D3(BJ)": -1.8, "rev-vdW-DF2": -0.6, "RPBE": -8.4, "ωB97M-V": -2.1}, "spread_in_decades": 2.5}, {"celsius": 600, "log10_per_second": {"r²SCAN+rVV10": -0.1, "CCSD(T) on a cluster": -1.6, "HSE06-D3(BJ)": -0.9, "rev-vdW-DF2": -0.2, "RPBE": -4.8, "ωB97M-V": -1.1}, "spread_in_decades": 1.5}]}, {"of": "From the path's start over saddle 1. The molecule can desorb instead, so this doesn't rank gases by how readily they react.", "rates": [{"celsius": 25, "log10_per_second": {"r²SCAN+rVV10": 1.9, "CCSD(T) on a cluster": 0.5, "HSE06-D3(BJ)": 1.6, "rev-vdW-DF2": 3.1, "RPBE": null, "ωB97M-V": 0.9}, "spread_in_decades": 2.6}, {"celsius": 250, "log10_per_second": {"r²SCAN+rVV10": 6.4, "CCSD(T) on a cluster": 5.6, "HSE06-D3(BJ)": 6.2, "rev-vdW-DF2": 7.1, "RPBE": null, "ωB97M-V": 5.8}, "spread_in_decades": 1.5}, {"celsius": 600, "log10_per_second": {"r²SCAN+rVV10": 8.8, "CCSD(T) on a cluster": 8.3, "HSE06-D3(BJ)": 8.7, "rev-vdW-DF2": 9.2, "RPBE": null, "ωB97M-V": 8.4}, "spread_in_decades": 0.9}]}, {"of": "Backwards from the path's end over saddle 1. The molecule can desorb instead, so this doesn't rank gases by how readily they react.", "rates": [{"celsius": 25, "log10_per_second": {"r²SCAN+rVV10": -28.7, "CCSD(T) on a cluster": -31.6, "HSE06-D3(BJ)": -28.9, "rev-vdW-DF2": -26.5, "RPBE": null, "ωB97M-V": -30.0}, "spread_in_decades": 5.1}, {"celsius": 250, "log10_per_second": {"r²SCAN+rVV10": -11.5, "CCSD(T) on a cluster": -13.1, "HSE06-D3(BJ)": -11.6, "rev-vdW-DF2": -10.3, "RPBE": null, "ωB97M-V": -12.2}, "spread_in_decades": 2.8}, {"celsius": 600, "log10_per_second": {"r²SCAN+rVV10": -2.4, "CCSD(T) on a cluster": -3.4, "HSE06-D3(BJ)": -2.4, "rev-vdW-DF2": -1.6, "RPBE": null, "ωB97M-V": -2.8}, "spread_in_decades": 1.8}]}]}, "notes": ["A separate search over sites and conformers found no product of this equation alone that lies more than 0.05 eV below this path's."], "states": {"about": "All of these are r²SCAN+rVV10's, unless a key names another method. An atom's number is its place in the cell, and a bonded neighbour is any atom within about 1.3 times the sum of the covalent radii, which at a saddle can be a mere contact. Energies count from the surface before the step, with any arriving gas far away. An imaginary wavenumber is from DFT's curvature along a direction that the optimiser's model gave, so its size is a lower limit. Stiff vibrations are the harmonic ones above 1300 cm⁻¹, of the atoms around the reacting bonds alone. A slab's gap and edges are those of the whole thin slab at its k-points, surface states and underside included, so they aren't the material's own. Where a molecule has no bound empty level, its LUMO is a state of its box. The dipole is the whole cell's, and is positive where its positive end is on top.", "in_order": [{"state": "the surface before the step", "is": "a minimum", "lengths_Å": {"Si85–N133": 1.73}, "stiff_vibrations_per_cm": [1535, 3418, 3527, 3625], "bonded_neighbours_Å": {"Si85": "N99 1.71, N94 1.73, N133 1.73, N79 1.73", "N133": "H139 1.01, H136 1.01, Si85 1.73"}, "bader_charges_e": {"Si85": 3.22, "N133": -1.57}, "gap_eV": {"r²SCAN+rVV10": 3.73, "HSE06-D3(BJ)": 4.21}, "band_edges_from_the_vacuum_eV": {"r²SCAN+rVV10": {"highest_filled": -4.25, "lowest_empty": -0.52}, "HSE06-D3(BJ)": {"highest_filled": -4.84, "lowest_empty": -0.63}}, "dipole_e_Å": 0.76}, {"state": "the arriving gas", "is": "a molecule of COF₂", "lengths_Å": {"F162–C160": 1.32}, "stiff_vibrations_per_cm": [1957], "bonded_neighbours_Å": {"C160": "O161 1.17, F163 1.32, F162 1.32", "F162": "C160 1.32"}, "bader_charges_e": {"C160": 2.49, "F162": -0.65}, "homo_lumo_gap_eV": {"r²SCAN+rVV10": 7.52, "HSE06-D3(BJ)": 9.08}}, {"state": "the adsorbed complex", "is": "a minimum off the path, the lowest that was found with the gas whole, which may lie at another site", "energy_eV": -0.31, "lengths_Å": {"F162–C160": 1.32, "C160–N133": 2.59, "F163–N133": 2.83}}, {"state": "the path's start", "is": "a minimum", "energy_eV": -0.63, "lengths_Å": {"Si85–F162": 3.17, "N133–C160": 1.59, "F162–C160": 1.43, "Si85–N133": 1.83}, "stiff_vibrations_per_cm": [1584, 1654, 3369, 3410, 3462], "bonded_neighbours_Å": {"Si85": "N94 1.69, N99 1.69, N79 1.72, N133 1.83", "N133": "H136 1.02, H139 1.02, C160 1.59, Si85 1.83", "C160": "O161 1.21, F163 1.41, F162 1.43, N133 1.59", "F162": "C160 1.43"}, "bader_charges_e": {"Si85": 3.21, "N133": -1.32, "C160": 2.19, "F162": -0.67, "sum over the atoms from the gas": -0.46}, "gap_eV": {"r²SCAN+rVV10": 4.21, "HSE06-D3(BJ)": 4.79}, "dipole_e_Å": -0.17}, {"state": "saddle 1", "is": "a saddle", "energy_eV": 0.01, "lengths_Å": {"Si85–F162": 2.11, "N133–C160": 1.44, "F162–C160": 1.96, "Si85–N133": 1.87}, "angles_deg": {"C160–F162–Si85": 86, "N133–Si85–F162": 71, "F162–C160–N133": 84, "Si85–N133–C160": 114}, "imaginary_wavenumber_per_cm": 196, "stiff_vibrations_per_cm": [1603, 1844, 2869, 2928, 3532], "bonded_neighbours_Å": {"Si85": "N99 1.69, N94 1.70, N79 1.81, N133 1.87, F162 2.11", "N133": "H136 1.05, H139 1.05, C160 1.44, Si85 1.87", "C160": "O161 1.19, F163 1.35, N133 1.44", "F162": "Si85 2.11"}, "bader_charges_e": {"Si85": 3.22, "N133": -1.42, "C160": 2.16, "F162": -0.78}, "gap_eV": {"r²SCAN+rVV10": 4.1, "HSE06-D3(BJ)": 4.66}, "dipole_e_Å": 0.05}, {"state": "intermediate 1", "is": "a minimum", "energy_eV": -0.13, "lengths_Å": {"Si85–F162": 1.76, "N133–C160": 1.39, "F162–C160": 2.35, "Si85–N133": 1.96}}, {"state": "saddle 2", "is": "a saddle", "energy_eV": -0.11, "lengths_Å": {"Si85–F162": 1.71, "N133–C160": 1.37, "F162–C160": 2.44, "Si85–N133": 2.16}, "angles_deg": {"C160–F162–Si85": 92, "N133–Si85–F162": 74, "F162–C160–N133": 70, "Si85–N133–C160": 116}, "imaginary_wavenumber_per_cm": 95, "stiff_vibrations_per_cm": [1359, 1598, 1860, 2647, 3191, 3506], "bonded_neighbours_Å": {"Si85": "N99 1.70, N94 1.73, N79 1.84, N133 2.16, F162 1.71", "N133": "H139 1.03, H136 1.06, C160 1.37, Si85 2.16", "C160": "O161 1.19, F163 1.35, N133 1.37", "F162": "Si85 1.71"}, "bader_charges_e": {"Si85": 3.22, "N133": -1.36, "C160": 2.16, "F162": -0.88}, "gap_eV": {"r²SCAN+rVV10": 3.94, "HSE06-D3(BJ)": 4.54}, "dipole_e_Å": 0.21}, {"state": "the path's end", "is": "a minimum", "energy_eV": -2.39, "lengths_Å": {"Si85–F162": 1.62, "N133–C160": 1.33, "F162–C160": 3.81, "Si85–N133": 4.41}, "stiff_vibrations_per_cm": [1331, 1669, 1876, 3207, 3403, 3599], "bonded_neighbours_Å": {"Si85": "F162 1.62, N99 1.69, N94 1.71, N79 1.71", "N133": "H136 1.01, H139 1.03, C160 1.33", "C160": "O161 1.19, N133 1.33, F163 1.38", "F162": "Si85 1.62"}, "bader_charges_e": {"Si85": 3.26, "N133": -1.29, "C160": 2.19, "F162": -0.9}, "gap_eV": {"r²SCAN+rVV10": 4.19, "HSE06-D3(BJ)": 4.73}, "dipole_e_Å": 0.03}, {"state": "the surface after the step", "is": "a minimum", "lengths_Å": {"Si85–F162": 1.61}, "stiff_vibrations_per_cm": [3405], "bonded_neighbours_Å": {"Si85": "F162 1.61, N99 1.70, N94 1.71, N79 1.72", "F162": "Si85 1.61"}, "bader_charges_e": {"Si85": 3.26, "F162": -0.89}, "gap_eV": {"r²SCAN+rVV10": 3.89, "HSE06-D3(BJ)": 4.37}, "band_edges_from_the_vacuum_eV": {"r²SCAN+rVV10": {"highest_filled": -4.42, "lowest_empty": -0.54}, "HSE06-D3(BJ)": {"highest_filled": -5.02, "lowest_empty": -0.65}}, "dipole_e_Å": 0.61}, {"state": "the leaving gas", "is": "a molecule of CH₂NOF", "lengths_Å": {"N133–C160": 1.34}, "stiff_vibrations_per_cm": [1319, 1613, 1899, 3616, 3750], "bonded_neighbours_Å": {"N133": "H139 1.00, H136 1.00, C160 1.34", "C160": "O161 1.19, N133 1.34, F163 1.36"}, "bader_charges_e": {"N133": -1.23, "C160": 2.23}, "homo_lumo_gap_eV": {"r²SCAN+rVV10": 7.21, "HSE06-D3(BJ)": 7.66}}]}, "structures": {"about": "Positions in Å of the reacting groups and the atoms that hold them, with the vacuum along +z. The minima and saddles are r²SCAN+rVV10's. The slab is periodic in its plane, so two bonded atoms may be printed a cell apart.", "the path's start": "N79 1.97 1.37 11.54; Si85 1.54 2.27 12.94; N94 2.20 3.81 13.10; N99 -0.15 2.38 12.94; N133 2.03 1.34 14.44; H136 3.04 1.19 14.40; H139 1.62 0.40 14.40; C160 1.78 2.01 15.85; O161 2.37 3.05 16.07; F162 0.35 2.05 15.87; F163 2.04 0.90 16.69", "saddle 1": "N79 1.94 1.39 11.61; Si85 1.48 2.26 13.13; N94 2.21 3.80 13.14; N99 -0.19 2.36 12.91; N133 2.52 1.19 14.25; H136 3.47 1.39 13.85; H139 2.24 0.20 14.05; C160 2.48 1.57 15.63; O161 3.22 2.34 16.15; F162 0.83 2.50 15.12; F163 1.82 0.62 16.33", "saddle 2": "N79 1.93 1.37 11.68; Si85 1.44 2.22 13.24; N94 2.22 3.76 13.20; N99 -0.20 2.47 12.85; N133 2.97 1.11 14.28; H136 3.77 1.49 13.69; H139 2.63 0.16 14.10; C160 3.13 1.42 15.61; O161 3.71 2.34 16.09; F162 0.91 2.07 14.86; F163 2.56 0.47 16.39", "the path's end": "N79 1.97 1.39 11.54; Si85 1.54 2.24 12.96; N94 2.19 3.80 13.17; N99 -0.15 2.40 12.95; N133 3.87 -0.17 15.83; H136 3.12 0.45 15.55; H139 3.99 -1.07 15.35; C160 4.88 0.36 16.52; O161 5.02 1.45 16.98; F162 1.99 1.41 14.27; F163 5.87 -0.59 16.68"}, "notes_on_the_results": {"doubts": ["One of the potential's lowest adsorbed complexes reacted as DFT relaxed it, by this step or another, so there may be a way with no barrier.", "The path starts from an adduct, with N133–C160 formed already. No saddle was located for that."]}, "run_times": ["search for the step's paths with the learned potential PET-MAD and D3(BJ) (163 atoms): 7,706 s on 16 vCPUs (AMD EPYC).", "starts for a second search with the learned potential PET-MAD and D3(BJ) (163 atoms): 643 s on 8 vCPUs (AMD EPYC).", "searches for saddles and their ends with a learned potential, and not DFT (163 atoms): 80 s on one shared H100.", "single points on a second search's paths with the learned potential PET-MAD and D3(BJ) (163 atoms): 115 s on 4 vCPUs (Intel Xeon).", "r²SCAN+rVV10 relaxation, with the learned potential PET-MAD choosing the steps, 6 runs (157 to 163 atoms): 33 to 191 s each on 16 vCPUs (AMD EPYC, Intel Xeon).", "r²SCAN+rVV10 single point, with a search for lower electronic states, 11 runs (157 to 163 atoms): 47 to 160 s each on 16 vCPUs (AMD EPYC, Intel Xeon).", "r²SCAN+rVV10 relaxation of a molecule in the DFT code, with the learned potential PET-MAD choosing the steps, 3 runs (4 to 6 atoms): 18 to 87 s each on 8 vCPUs (AMD EPYC, Intel Xeon).", "r²SCAN+rVV10 single point of a molecule in the DFT code, with a search for lower electronic states, 3 runs (4 to 6 atoms): 19 to 36 s each on 8 vCPUs (AMD EPYC).", "r²SCAN+rVV10 search for saddles and their ends in the DFT code, with the learned potential PET-MAD choosing the steps (163 atoms): 1,279 s on 16 vCPUs (AMD EPYC).", "search for the lowest product with the learned potential PET-MAD and D3(BJ) (163 atoms): 513 s on 16 vCPUs (AMD EPYC).", "first guesses at the step's saddles with the learned potential PET-MAD and D3(BJ) (163 atoms): 761 s on 16 vCPUs (AMD EPYC).", "relaxations with a learned potential, and not DFT (157 atoms): 10 s on one shared H100.", "checks of the proposed structures with the learned potential PET-MAD and D3(BJ) (163 atoms): 57 s on 8 vCPUs (AMD EPYC).", "rev-vdW-DF2 single point of a molecule in the DFT code, with a search for lower electronic states, 2 runs (4 to 6 atoms): 10 to 31 s each on 8 vCPUs (AMD EPYC, Intel Xeon).", "RPBE single point of a molecule in the DFT code, with a search for lower electronic states, 2 runs (4 to 6 atoms): 6 to 16 s each on 8 vCPUs (AMD EPYC, Intel Xeon).", "HSE06-D3(BJ) single point of a molecule in the DFT code, with a search for lower electronic states, 2 runs (4 to 6 atoms): 17 to 37 s each on 8 vCPUs (AMD EPYC).", "ωB97M-V single point of a molecule in the DFT code, with a search for lower electronic states, 2 runs (4 to 6 atoms): 43 to 272 s each on 8 vCPUs (AMD EPYC, Intel Xeon).", "rev-vdW-DF2 single point, with a search for lower electronic states (159 atoms): 31 s on 16 vCPUs (AMD EPYC).", "RPBE single point, with a search for lower electronic states (159 atoms): 23 s on 16 vCPUs (AMD EPYC).", "HSE06-D3(BJ) single point, with a search for lower electronic states (159 atoms): 17 s on one H200.", "ωB97M-V single point, with a search for lower electronic states (159 atoms): 26 s on one H200.", "rev-vdW-DF2 single points on 5 structures in the DFT code, with a search for lower electronic states (163 atoms): 322 s on 16 vCPUs (AMD EPYC).", "RPBE single points on 5 structures in the DFT code, with a search for lower electronic states (163 atoms): 238 s on 16 vCPUs (AMD EPYC).", "HSE06-D3(BJ) single points on 5 structures in the DFT code, with a search for lower electronic states (163 atoms): 85 s on one H200.", "ωB97M-V single points on 5 structures in the DFT code, with a search for lower electronic states (163 atoms): 128 s on one H200.", "r²SCAN+rVV10 force constants by finite differences in the DFT code, 6 runs (157 to 163 atoms): 301 to 881 s each on 16 vCPUs (AMD EPYC, Intel Xeon).", "r²SCAN+rVV10 force constants by finite differences in the DFT code, 2 runs (4 to 6 atoms): 56 to 181 s each on 8 vCPUs (AMD EPYC, Intel Xeon).", "single points of a molecule or a capped cluster in HSE06-D3(BJ), ωB97M-V, r²SCAN+rVV10, in a triple-zeta basis, in the DFT code, 8 runs (4 to 17 atoms): 3 to 41 s each on 8 vCPUs (AMD EPYC, Intel Xeon).", "CCSD(T) of a molecule or a capped cluster in a triple-zeta basis, with MP2 in a quadruple-zeta one, in the DFT code, 4 runs (4 to 13 atoms): 9 to 41 s each on 8 vCPUs (AMD EPYC, Intel Xeon).", "CCSD(T) of a molecule or a capped cluster in a triple-zeta basis, with MP2 in a quadruple-zeta one, in the DFT code, 4 runs (17 atoms): 31 to 64 s each on 16 vCPUs (AMD EPYC, Intel Xeon)."]}